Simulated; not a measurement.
{"formula": "C11H10Cl2CuIN2S2", "space_group": "P-1", "property": "electric field gradients and quadrupole couplings", "method": {"name": "r²SCAN+rVV10", "program": "dft", "known_error": "In our tests on 74 crystals, 83 quadrupole couplings of various elements lay typically 10% from the measured ones, and within 25% four times in five, though small ones can be far off."}, "notes": ["The gradients are for atoms at rest. Vzz is the tensor's principal value of largest size. A coupling is the size of eQVzz/h, for the isotope's tabulated quadrupole moment Q (Stone, IAEA, INDC(NDS)-0833, 2021). A site's number counts its element's sites in the structure's order.", "Spin–orbit coupling is left out, which can move the gradients at and beside I. In our tests it moved some heavy elements' by next to nothing, and Bi's in Bi₂Se₃ by over half.", "Our tests had no ²H, and no ¹⁴N in a molecule. Where water or a CH₃, NH₃ or NH₄ group turns, a measured coupling is an average, and can be far smaller.", "The remaining notes are on the crystal's structure and ground state.", "r²SCAN binds monovalent Cu in halides too weakly against divalent Cu and the metal, by 0.3 to 0.5 eV for each Cu atom in our tests against measurement. So it makes the real CuCl, CuBr and CuI unstable, and halides with less Cu too stable.", "r²SCAN+rVV10 puts Cu's and Ag's filled d levels too high, so such a compound's gap is typically 0.6 to 1.1 eV too narrow, and can close."], "caution": "Some of these results are doubtful; see the notes after them.", "structure": {"cell": {"a": 8.244, "b": 10.109, "c": 10.441, "alpha": 112.62, "beta": 99.93, "gamma": 89.93}, "sites": [["N", "2i", 0.1934, 0.2211, 0.4446], ["N", "2i", 0.2495, 0.1976, 0.7404], ["H", "2i", 0.0419, 0.9686, 0.8096], ["H", "2i", 0.0539, 0.2823, 0.8367], ["H", "2i", 0.0705, 0.3953, 0.5522], ["H", "2i", 0.1423, 0.8089, 0.7236], ["H", "2i", 0.2033, 0.5656, 0.475], ["H", "2i", 0.2242, 0.4072, 0.075], ["H", "2i", 0.331, 0.0627, 0.3316], ["H", "2i", 0.3488, 0.7564, 0.1067], ["H", "2i", 0.4747, 0.2163, 0.2447], ["H", "2i", 0.4623, 0.126, 0.6642], ["Cu", "2i", 0.1101, 0.1064, 0.5448], ["C", "2i", 0.1202, 0.8868, 0.8238], ["C", "2i", 0.1598, 0.3599, 0.4827], ["C", "2i", 0.1869, 0.2761, 0.8543], ["C", "2i", 0.2336, 0.4543, 0.4399], ["C", "2i", 0.2822, 0.3453, 0.9871], ["C", "2i", 0.3056, 0.1749, 0.3609], ["C", "2i", 0.3498, 0.4044, 0.3524], ["C", "2i", 0.386, 0.2614, 0.3125], ["C", "2i", 0.4139, 0.1889, 0.758], ["C", "2i", 0.4521, 0.3345, 0.0048], ["C", "2i", 0.4805, 0.745, 0.1134], ["S", "2i", 0.4112, 0.5848, 0.8312], ["S", "2i", 0.4403, 0.5308, 0.3016], ["I", "2i", 0.1986, 0.8442, 0.4374], ["Cl", "2i", 0.0189, 0.7961, 0.9073], ["Cl", "2i", 0.3124, 0.9722, 0.9286]], "relaxed_in": "r²SCAN+rVV10", "starting_structure": "a measured one from the Crystallography Open Database"}, "values": {"sites": {"N1": {"Vzz_1e21_V_per_m2": -6.92, "asymmetry": 0.17, "isotope": "14N", "quadrupole_coupling_size_MHz": 3.42, "highest_NQR_line_MHz": 2.71}, "N2": {"Vzz_1e21_V_per_m2": -6.91, "asymmetry": 0.17, "isotope": "14N", "quadrupole_coupling_size_MHz": 3.42, "highest_NQR_line_MHz": 2.71}, "H1": {"Vzz_1e21_V_per_m2": 2.72, "asymmetry": 0.05, "isotope": "2H", "quadrupole_coupling_size_MHz": 0.188, "highest_NQR_line_MHz": 0.143}, "H2": {"Vzz_1e21_V_per_m2": 2.75, "asymmetry": 0.07, "isotope": "2H", "quadrupole_coupling_size_MHz": 0.19, "highest_NQR_line_MHz": 0.146}, "H3": {"Vzz_1e21_V_per_m2": 2.79, "asymmetry": 0.07, "isotope": "2H", "quadrupole_coupling_size_MHz": 0.193, "highest_NQR_line_MHz": 0.148}, "H4": {"Vzz_1e21_V_per_m2": 2.73, "asymmetry": 0.05, "isotope": "2H", "quadrupole_coupling_size_MHz": 0.188, "highest_NQR_line_MHz": 0.144}, "H5": {"Vzz_1e21_V_per_m2": 2.78, "asymmetry": 0.08, "isotope": "2H", "quadrupole_coupling_size_MHz": 0.192, "highest_NQR_line_MHz": 0.148}, "H6": {"Vzz_1e21_V_per_m2": 2.86, "asymmetry": 0.07, "isotope": "2H", "quadrupole_coupling_size_MHz": 0.198, "highest_NQR_line_MHz": 0.152}, "H7": {"Vzz_1e21_V_per_m2": 2.78, "asymmetry": 0.07, "isotope": "2H", "quadrupole_coupling_size_MHz": 0.192, "highest_NQR_line_MHz": 0.147}, "H8": {"Vzz_1e21_V_per_m2": 2.84, "asymmetry": 0.08, "isotope": "2H", "quadrupole_coupling_size_MHz": 0.196, "highest_NQR_line_MHz": 0.151}, "H9": {"Vzz_1e21_V_per_m2": 2.82, "asymmetry": 0.07, "isotope": "2H", "quadrupole_coupling_size_MHz": 0.195, "highest_NQR_line_MHz": 0.149}, "H10": {"Vzz_1e21_V_per_m2": 2.76, "asymmetry": 0.08, "isotope": "2H", "quadrupole_coupling_size_MHz": 0.191, "highest_NQR_line_MHz": 0.147}, "Cu": {"Vzz_1e21_V_per_m2": -3.76, "asymmetry": 0.77, "Vzz_axis": "at 36° to its shortest bond (to N)", "isotope": "63Cu", "quadrupole_coupling_size_MHz": 20.0, "highest_NQR_line_MHz": 10.9}, "C1": {"Vzz_1e21_V_per_m2": -4.71, "asymmetry": 0.76}, "C2": {"Vzz_1e21_V_per_m2": 2.69, "asymmetry": 0.8}, "C3": {"Vzz_1e21_V_per_m2": 2.94, "asymmetry": 0.75}, "C4": {"Vzz_1e21_V_per_m2": 2.41, "asymmetry": 0.25}, "C5": {"Vzz_1e21_V_per_m2": 2.4, "asymmetry": 0.25}, "C6": {"Vzz_1e21_V_per_m2": 2.99, "asymmetry": 0.76}, "C7": {"Vzz_1e21_V_per_m2": -2.86, "asymmetry": 0.61}, "C8": {"Vzz_1e21_V_per_m2": 2.58, "asymmetry": 0.26}, "C9": {"Vzz_1e21_V_per_m2": 2.93, "asymmetry": 0.77}, "C10": {"Vzz_1e21_V_per_m2": -2.91, "asymmetry": 0.55}, "C11": {"Vzz_1e21_V_per_m2": 2.38, "asymmetry": 0.23}, "S1": {"Vzz_1e21_V_per_m2": -25.0, "asymmetry": 0.77, "isotope": "33S", "quadrupole_coupling_size_MHz": 42.0, "highest_NQR_line_MHz": 23.0}, "S2": {"Vzz_1e21_V_per_m2": -25.5, "asymmetry": 0.77, "isotope": "33S", "quadrupole_coupling_size_MHz": 42.9, "highest_NQR_line_MHz": 23.5}, "I": {"Vzz_1e21_V_per_m2": 27.0, "asymmetry": 0.45, "isotope": "127I", "quadrupole_coupling_size_MHz": 449, "highest_NQR_line_MHz": 130}, "Cl1": {"Vzz_1e21_V_per_m2": 36.3, "asymmetry": 0.05, "isotope": "35Cl", "quadrupole_coupling_size_MHz": 71.8, "highest_NQR_line_MHz": 35.9}, "Cl2": {"Vzz_1e21_V_per_m2": 36.7, "asymmetry": 0.05, "isotope": "35Cl", "quadrupole_coupling_size_MHz": 72.6, "highest_NQR_line_MHz": 36.3}}}, "ground_state": {"method": "r²SCAN+rVV10", "program": "dft", "energy_above_hull_meV_per_atom": 289, "magnetic_order": "none"}, "notes_on_the_results": {"notes": ["By Löwdin's projections, Cu's d orbitals hold 9.80 electrons, and dxy + dx²−y² − (dxz + dyz)/2 − dz² is +0.02, with z along the axis of Vzz. These counts move charge from anions to cations, so they compare only between sites with like neighbours, and to about 0.03 electron. A positive imbalance makes Vzz more positive, but uneven p orbitals, which aren't counted, often outweigh it.", "Where the asymmetry is near 1, Vzz's sign and axis say little.", "The remaining notes are on the crystal's structure and ground state.", "The crystal's relaxation moved far from the starting structure.", "Its volume ends 6% smaller than in the measured structure from which it began. The calculation leaves out thermal and zero-point expansion."]}, "run_times": {"this_property": ["r²SCAN+rVV10 single point with electric field gradients (58 atoms, 60 k-points): 41 s on 16 vCPUs (AMD EPYC).", "r²SCAN+rVV10 single point (58 atoms, 60 k-points): 58 s on 16 vCPUs (AMD EPYC).", "Together these used 26 vCPU-minutes."]}}